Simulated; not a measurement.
{"material": "amorphous Ta₅₀Ti₃₀Pb₂₀ oxide", "nominal_atomic_percent": {"O": 67.21, "Pb": 6.56, "Ta": 16.39, "Ti": 9.84}, "how_its_cells_were_made": "The learned potential PET-MAD-S 1.6 cooled 6 melts of about 98 atoms (starting temperature 4000 to 4400 K) at 87 to 97 K/ps, with its pressure corrected to DFT's, to 45% of their starting temperature, and then to 300 K in a few ps. VASP, in r²SCAN+rVV10 without spin, then relaxed each glass's atoms and volume at 0 K. Springs kept the hot anions from pairing. So fast a quench leaves more disorder than a real glass has, and the composition may really crystallise or unmix.", "cells": 6, "density": {"method": "The volume that VASP's r²SCAN+rVV10 gave after the learned potential's quench.", "known_error": "It was 4% from the measured density (root mean square) in 45 oxide glasses and dense films.", "g_per_cm3": 7.02}, "thermal_conductivity": {"method": "Calculated by the harmonic theory of Allen and Feldman, in r²SCAN+rVV10 without spin, by our plane-wave PAW DFT code. That relaxed each cell's atoms again at its volume, to 0.003 eV/Å, and found its force constants by perturbation theory, at 500 eV and Γ. They were interpolated to 4×4×4 wavevectors, with the long-ranged forces of the Born charges. A mode's diffusivity sums its couplings to the others by the heat flux, and we gave that sum's delta function a Gaussian's standard deviation of 1.1 meV, which is four spacings of the lower half of the modes. The modes have Bose–Einstein statistics, and the structure is frozen at every temperature. Anharmonicity, the long free paths of sound waves, any electrons' heat and a film's interfaces are left out.", "known_error": "It usually reads low, and it failed its check on films. For about 55 bulk oxide glasses at room temperature, it gave a median 0.8 of the measured value, and 0.65 to 1.1 for eight in ten. About a quarter of those were measured as diffusivities, which we multiplied by our own heat capacities. For 19 oxide and nitride films the median was 0.8 too, but that range was 0.5 to 1.6, and it predicted the changes between one laboratory's films no better than assuming none. In–Zn and In–Ga–Zn oxides read 0.45 to 0.75, and no oxide of Hf or Zr could be checked. Other temperatures are nearly unchecked, and the cold values can be much lower still, as Si₃N₄'s was at 100 K.", "numerical_tests": "In tests on three to fourteen oxide cells each, other k-points, a higher cutoff or HSE06 moved the value at 300 K by under 2%. Twice the atoms moved Al₂O₃'s by 2%, and SiO₂'s by −1 ± 8%. VASP's force constants, with our own sum, agreed within 3% in two cells.", "cautions": ["Some of these results are doubtful; see the notes after them."], "at_300_k_w_per_m_k": 0.679, "its_standard_error_over_the_cells": 0.02, "by_cell_at_300_k_w_per_m_k": {"1": 0.698, "2": 0.673, "3": 0.648, "4": 0.712, "5": 0.744, "6": 0.602}, "thermal_diffusivity_at_300_k_mm2_per_s": 0.302, "by_temperature_w_per_m_k": {"100 K": 0.337, "150 K": 0.465, "200 K": 0.56, "250 K": 0.629, "300 K": 0.679, "400 K": 0.744, "500 K": 0.781, "600 K": 0.804}, "notes_on_the_results": {"cautions": ["In cell 5, some interpolated modes away from Γ are imaginary, and are left out."]}}, "minimum_thermal_conductivity": {"method": "Cahill and Pohl's formula, for comparison, with the speeds of sound from Voigt's averages of VASP's r²SCAN+rVV10 elastic constants. For those a learned potential proposed how the ions follow a strain.", "known_error": "For about 75 oxides and nitrides, the value at 300 K was a median 1.0 times the measured one, and 0.7 to 1.6 for eight in ten. Such cells' Young's moduli average about a fifth under the measured ones, so the speeds are probably a tenth low.", "longitudinal_and_transverse_speeds_km_per_s": [4.02, 2.14], "at_300_k_w_per_m_k": 0.75, "at_high_temperature_w_per_m_k": 0.8}, "thermodynamics": {"method": "Our harmonic sums over the same r²SCAN+rVV10 modes of our DFT code, at constant volume.", "known_error": "They weren't checked against measurements. They leave out anharmonicity, expansion, the glass transition and the configurational entropy.", "heat_capacity_j_per_g_k": {"100 K": 0.144, "150 K": 0.207, "200 K": 0.256, "250 K": 0.293, "300 K": 0.321, "400 K": 0.356, "500 K": 0.377, "600 K": 0.39}, "vibrational_entropy_at_300_k_j_per_k_and_mole_of_atoms": 21.7, "zero_point_energy_mev_per_atom": 67.9}, "vibrations": {"method": "Our sums over the same harmonic r²SCAN+rVV10 modes and Allen–Feldman diffusivities of our DFT code, with the cells pooled. A participation ratio is 1 where all atoms share a mode's energy equally.", "known_error": "They weren't checked against measurements. In four cells of various glasses, VASP's wavenumbers agreed within about 5 cm⁻¹ (root mean square). So small a cell describes the lowest band poorly, and overstates a localised mode's participation ratio.", "columns": ["per cent of the modes", "their mean diffusivity in mm²/s", "per cent of the conductivity at 300 K", "their mean participation ratio at Γ", "per cent of the infrared intensity at Γ, by the Born charges of every cell"], "by_wavenumber_per_cm": {"0 to 100": [13.9, 0.37, 22.3, 0.17, 1.7], "100 to 200": [16.5, 0.317, 21.9, 0.35, 6.0], "200 to 300": [16.2, 0.311, 19.6, 0.4, 13.8], "300 to 400": [13.8, 0.293, 14.2, 0.37, 15.3], "400 to 500": [11.6, 0.245, 8.7, 0.29, 16.8], "500 to 600": [9.1, 0.24, 5.6, 0.23, 19.7], "600 to 700": [8.6, 0.24, 4.3, 0.23, 17.7], "700 to 800": [3.7, 0.278, 1.7, 0.19, 4.7], "800 to 900": [4.4, 0.245, 1.4, 0.19, 2.9], "900 to 1000": [2.0, 0.128, 0.3, 0.09, 1.5], "1000 to 1100": [0.1, 0.004, 0.0, 0.05, 0.0]}}, "dielectric_response": {"method": "Perturbation theory in r²SCAN+rVV10 by our DFT code, on a shifted 2×2×2 mesh, with the ions' part from the harmonic modes at Γ. One soft mode can dominate that part in a cell, so these are medians over every cell.", "known_error": "These weren't themselves checked against measurements. In 356 oxide cells both constants were a median 2% above those of a method in VASP, whose static constant erred by about 25% against measured oxides. That one was 1.6 to 1.8 times too high for five of nine films with much La or Zr, and only 0.4 to 0.6 of the four highest measured constants, those of Nb₂O₅, SrTa₂O₆, LaLuO₃ and a bismuth borate.", "electronic_dielectric_constant": 4.78, "static_dielectric_constant": 28.5, "mean_born_charges_e": {"O": -2.6, "Pb": 3.36, "Ta": 6.24, "Ti": 5.13}}, "run_times": ["r²SCAN+rVV10 relaxation, perturbation theory with a field and Allen–Feldman sums in our DFT code, 6 runs (97 to 100 atoms): 520 to 733 s each on 16 vCPUs (AMD EPYC)."]}